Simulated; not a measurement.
{"formula": "KGdSeS", "space_group": "R3m", "property": "refractive index and optical absorption", "method": {"name": "r²SCAN+rVV10 by independent particles, moved to HSE06's gap, without excitons, local fields, phonons or spin–orbit coupling", "program": "dft", "known_error": "We have no test on magnets, and in our tests on 54 other crystals with direct gaps over 1.2 eV, it missed the refractive index measured below the gap by 3% on average."}, "notes": ["In a magnet one shift for all transitions is crude, and those within an ion's own shell, which colour many such crystals, are missing. r²SCAN+rVV10 misplaces the f levels of Gd, so the transitions from or to them are unreliable.", "The onsets share the error of HSE06's gap. In our tests on 150 semiconductors to which it gave 1 to 4 eV, HSE06 missed the measured gap by 0.3 eV on average, and was up to about 1 eV too narrow in ionic ones.", "The remaining notes are on the crystal's structure and ground state.", "The gap in r²SCAN+rVV10 is typically 20 to 30% too narrow, by our tests.", "r²SCAN+rVV10 can choose the wrong magnetic order, or give one to a crystal that really has none."], "caution": "Some of these results are doubtful; see the notes after them.", "values": {"refractive_index_at_long_wavelengths": 2.25, "electronic_permittivity": 5.05, "refractive_index_at_589_nm": 2.38, "refractive_index_at_589_nm_by_polarisation": {"across c": 2.44, "along c": 2.27}, "birefringence_at_long_wavelengths": 0.124, "birefringence_at_589_nm": 0.17, "abbe_number": 12, "onset_of_direct_absorption_at_1_per_μm_eV": 3.47, "onset_above_band_gap_eV": 0.56, "onset_of_direct_absorption_at_10_per_μm_eV": 3.59, "direct_absorption_at_589_nm_per_μm": 0, "efficiency_of_an_ideal_solar_cell_0.5_μm_thick_by_direct_absorption_percent": 1.2}, "structure": {"cell": {"a": 4.142, "c": 22.243}, "sites": [["K", "3a", 0, 0, 0], ["Gd", "3a", 0, 0, 0.4945], ["Se", "3a", 0, 0, 0.2343], ["S", "3a", 0, 0, 0.7625]], "relaxed_in": "r²SCAN+rVV10", "starting_structure": "a calculated one from the Open Quantum Materials Database"}, "ground_state": {"method": "r²SCAN+rVV10", "program": "dft", "energy_above_hull_meV_per_atom": 4, "magnetic_order": "antiferromagnetic"}, "notes_on_the_results": {"notes": ["Every transition is moved up by 0.50 eV, which makes the least direct gap 2.91 eV, as in HSE06. That is also its band gap.", "The transition across r²SCAN+rVV10's least direct gap is forbidden or nearly so: its Kane energy 2|p|²/m is under 0.01 eV. The first transition at that point whose mean Kane energy is 1 eV or more lies 0.62 eV higher.", "Direct absorption that is under 1 per μm, but can still matter in a thick piece, begins at the least direct gap of 2.91 eV.", "Some polarisation reaches 1 per μm at 3.44 eV, and at 3.60 eV all of them do, a spread of 0.16 eV. By axis, it is first reached at 3.45 eV across c and 3.60 eV along c.", "Up to 10 eV, the mean ε₂, smoothed by 0.1 eV, has peaks of 6.5 at 4.2 eV, 7.2 at 6.9 eV and 7.2 at 7.9 eV.", "Sunlight (AM1.5G) offers 2.4 mA/cm² above the band gap of 2.91 eV, of which a film 500 nm thick on a mirror, with no reflection at its front, absorbs 0.5. With only the radiative loss of a perfect absorber with that gap, a film's efficiency would be 1.2%.", "The order of its spins splits polarisations that the given structure makes alike, so the spread of the onsets is unsure, and the birefringence may owe something to that order."]}, "run_times": {"this_property": ["HSE06 single point with band energies (16 atoms, 20 k-points, bands at 6 k-points, spin-polarised): 2.8 min on 16 vCPUs (Intel Xeon).", "PBEsol+U single point (16 atoms, 6 k-points, spin-polarised): 17 s on 4 vCPUs (Intel Xeon).", "HSE06 single point (16 atoms, 20 k-points, spin-polarised): 33 s on 16 vCPUs (AMD EPYC).", "r²SCAN+rVV10 single point with independent-particle optics (16 atoms, 128 k-points, 64-point k-mesh for the optics, 225 bands, k·p interpolation between the k-points, spin-polarised): 5.0 min on 16 vCPUs (Intel Xeon).", "r²SCAN+rVV10 single point with independent-particle optics (16 atoms, 128 k-points, 1 k-point for the optics, 78 empty bands, spin-polarised): 75 s on 16 vCPUs (AMD EPYC).", "Together these used 2.6 vCPU-hours."]}}